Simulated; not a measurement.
{"material": "amorphous SiO₂/largely crystalline HfO₂ with an oxide layer of Ba, at 3.6×10¹⁴ cations/cm²", "family": "thinner and thicker dipole layers between amorphous silica and largely crystalline hafnia", "design": {"dopant": "Ba", "codopant": null, "share": 50, "cations": 4}, "added_cations_1e14_per_cm2": {"Ba": 3.63}, "method": "Learned potentials made this structure. NEP89 quenched the two films, and PET-MAD relaxed them, and then, with every mass set to 25 u, melted the middle of the stack at 5000 K, held it at 3200 K for 4.5 ps, cooled it to 1400 K in 9 ps and then to 100 K, and relaxed it. r²SCAN at 500 eV (PAW, Γ point, dipole correction) then relaxed it for up to 12 steps, towards 0.12 eV/Å. Atoms tagged 0 stayed where the potentials put them, and those tagged 2 moved as one body. The undoped stacks' and crystalline oxides' values were calculated beforehand in the DFT code, with the same PAW files. A threshold shift is the vacuum step of a blank, which is the same stack with a layer of HfO₂, less this stack's. The blank's layer has as many cations as this one. What HSE06 adds to the blank is taken from a blank with eight. No cell was tested for whether bonds still join the silica to the hafnia.", "check_against_measurements": "At this dose the method failed its check. With La, Al and Y, mean shifts from the blank were 0.165 V off, where predicting no shift gives 0.166, though the three came out in the measured order. From the stack with no layer, which wasn't the check's zero, they were 0.05 V off. The measured values were interpolated or scaled from other doses, and the other elements and quantities are unchecked at this one. No measured shift was compared for Ba.", "limits": "There is no silicon channel, gate metal or fixed charge, and the layer was put at the interface by hand. The potentials have no explicit long-range electrostatics. PET-MAD's energies favour large dipoles more than r²SCAN's do, so it probably exaggerates differences between layers. The slab's free faces can set its gap. The melt's height is fixed by an assumed volume for each oxide, which the added thickness mostly repeats.", "note": "This is one small glass. Its step scatters from glass to glass by 0.6 to 1.2 V, depending on the layer, so only the mean of many is a prediction. A state's shares are as the DFT code divides it among the atoms, and another division would give other shares.", "zero_of_the_shifts": "The blank only adds HfO₂ to HfO₂, which should shift nothing, yet its vacuum step lies 0.21 ± 0.05 V from that of the stack with no layer, for an unknown cause. So the zero of these shifts is unsure by about that much, and those from the blank were mostly more negative than the measured ones.", "threshold_shift_of_all_cells_V": {"mean": -0.871, "standard_error": 0.087, "cells": 127, "mean_from_the_stack_with_no_layer": -0.658}, "r2SCAN": {"vacuum_step_hafnia_less_silica_eV": -1.302, "slab_gap_eV": 3.716, "highest_filled_state_shares": {"Si": 0.05, "O": 0.92, "Hf": 0.0, "Ba": 0.02}, "lowest_empty_state_shares": {"Si": 0.01, "O": 0.46, "Hf": 0.48, "Ba": 0.05}, "threshold_shift_V": -0.285, "largest_force_left_eV_per_angstrom": 0.113, "dopants": {"Ba": {"effective_coordination_number": 4.37, "oxygen_bond_angstrom": 2.626, "share_of_its_oxygens_on_Si": 0.64, "share_of_its_oxygens_on_Hf": 0.5}}, "Si_O_Si_bridges": 44, "oxygens_on_one_Si": 8, "O_O_bonds": 0}, "structure_from_the_learned_potentials": {"cell_angstrom": [10.5, 10.5, 28.0], "elements": "Si Si Si Si O Si O O O O O O O O Si O Si O O O O Si Si O Si O Si Si O Si O Si O O Si O O Si Si O Si O O O Si O Si O O O O O O O O Si O O O Si O O O O O O Si O O O Si O O O O Hf Hf Hf O O Hf O Hf O Hf O O Hf O O Hf Hf O O Hf Hf O O Hf Hf O O O O Hf O O Hf O Hf O O Hf O O O O O O O Hf O O O O Hf Hf O O O O O Hf Hf O O O O O O O O Hf Hf Ba Ba O O Ba O Ba O", "tags": "10110101010010101001100110010000001010010001110011011111001011010101111012222222211112211112212111111122111221212121221211121121221112221212222211111111", "positions_angstrom": [[5.336, 9.734, 12.729], [0.029, 0.477, 6.188], [4.26, 1.203, 10.89], [1.356, 1.079, 9.858], [0.359, 4.674, 5.549], [9.162, 2.411, 11.065], [9.82, 3.483, 7.571], [8.362, 1.036, 11.543], [0.684, 6.24, 7.759], [6.697, 9.485, 11.818], [0.181, 1.954, 5.537], [3.672, 9.9, 7.84], [10.28, 7.543, 10.077], [10.15, 7.222, 5.56], [4.428, 3.926, 9.475], [7.643, 7.976, 5.638], [10.337, 6.172, 9.171], [6.54, 6.491, 7.436], [8.519, 3.264, 5.268], [4.898, 0.04, 9.949], [1.416, 8.694, 12.014], [5.299, 6.483, 8.448], [2.772, 0.63, 7.239], [1.957, 4.323, 12.451], [8.163, 9.951, 11.259], [7.267, 3.893, 7.49], [9.726, 9.904, 8.709], [2.006, 5.073, 11.048], [4.418, 3.445, 7.939], [9.18, 8.419, 6.064], [9.658, 9.838, 5.389], [4.358, 3.107, 6.369], [4.987, 6.878, 5.357], [2.139, 1.494, 8.467], [9.218, 5.561, 15.433], [1.559, 10.446, 6.397], [4.133, 8.651, 12.274], [0.732, 6.16, 6.129], [6.57, 6.749, 5.848], [5.282, 8.005, 9.058], [3.713, 6.039, 6.02], [9.44, 8.628, 7.684], [3.912, 6.239, 7.624], [4.844, 2.665, 10.465], [4.268, 9.259, 9.17], [2.756, 6.534, 11.413], [8.556, 4.02, 8.445], [9.779, 0.637, 7.633], [5.606, 9.531, 14.269], [8.784, 6.944, 14.845], [2.232, 6.563, 5.627], [0.214, 2.01, 10.547], [5.387, 5.269, 9.546], [9.279, 9.029, 11.989], [8.416, 3.111, 9.784], [10.44, 7.898, 11.717], [7.074, 5.351, 5.197], [8.817, 5.601, 8.768], [9.231, 3.232, 12.41], [9.993, 3.36, 5.96], [0.631, 5.165, 10.175], [2.62, 1.082, 10.928], [3.708, 4.437, 5.672], [0.595, 10.151, 9.571], [3.584, 1.677, 6.28], [0.014, 6.65, 12.656], [7.146, 3.866, 5.866], [2.974, 4.339, 9.97], [2.964, 8.701, 9.92], [8.407, 9.855, 9.651], [2.82, 8.159, 11.411], [5.812, 2.971, 5.635], [0.732, 0.32, 19.129], [0.731, 6.68, 22.75], [7.735, 6.68, 22.743], [4.234, 0.061, 21.272], [5.984, 2.726, 22.373], [7.734, 0.063, 21.274], [5.984, 4.196, 20.98], [9.486, 6.725, 20.787], [9.483, 2.725, 22.379], [5.99, 0.356, 17.157], [4.235, 9.6, 17.483], [9.483, 3.207, 17.212], [0.747, 9.575, 17.562], [5.985, 6.724, 20.787], [9.484, 4.196, 20.989], [4.188, 4.369, 17.109], [2.44, 5.672, 17.062], [4.202, 5.623, 19.054], [7.755, 9.593, 17.549], [7.734, 5.311, 21.27], [7.73, 3.873, 22.8], [7.716, 8.124, 18.945], [0.734, 5.313, 21.275], [7.657, 4.276, 17.495], [4.218, 2.86, 18.701], [7.943, 4.509, 15.384], [0.746, 4.309, 17.426], [2.493, 1.78, 18.603], [9.507, 8.46, 17.192], [7.686, 2.808, 18.934], [2.48, 1.477, 20.79], [2.483, 9.449, 20.989], [9.49, 1.759, 18.663], [2.365, 3.148, 16.964], [0.772, 8.111, 18.952], [0.732, 0.063, 21.276], [5.986, 1.473, 20.79], [5.953, 6.964, 18.678], [2.48, 6.727, 20.792], [0.193, 4.822, 15.287], [4.234, 5.312, 21.271], [7.738, 5.589, 19.13], [4.236, 6.678, 22.745], [7.747, 0.304, 19.129], [9.483, 9.448, 20.984], [4.235, 3.871, 22.798], [6.041, 3.085, 16.99], [5.985, 9.445, 20.983], [5.94, 1.751, 18.632], [4.232, 0.323, 19.103], [0.767, 2.845, 18.912], [0.733, 1.431, 22.75], [0.706, 5.582, 19.061], [9.474, 7.036, 18.706], [2.484, 2.725, 22.376], [6.014, 8.384, 17.066], [7.732, 9.122, 22.8], [0.731, 9.123, 22.801], [2.49, 0.364, 17.14], [4.439, 4.478, 15.165], [2.514, 6.954, 18.627], [2.482, 7.976, 22.377], [4.234, 9.12, 22.799], [0.734, 3.873, 22.803], [9.493, 0.399, 17.141], [7.734, 1.43, 22.749], [4.228, 8.155, 18.878], [4.233, 1.429, 22.744], [2.484, 4.198, 20.986], [9.483, 1.476, 20.793], [5.984, 7.974, 22.373], [9.483, 7.974, 22.373], [6.342, 7.038, 14.76], [0.679, 2.71, 13.715], [6.002, 5.656, 17.17], [9.363, 5.733, 17.137], [1.949, 6.385, 14.201], [2.475, 8.401, 17.035], [6.114, 2.763, 14.377], [4.808, 0.801, 12.392]]}, "structure_after_r2SCAN": {"cell_angstrom": [10.5, 10.5, 28.0], "elements": "Si Si Si Si O Si O O O O O O O O Si O Si O O O O Si Si O Si O Si Si O Si O Si O O Si O O Si Si O Si O O O Si O Si O O O O O O O O Si O O O Si O O O O O O Si O O O Si O O O O Hf Hf Hf O O Hf O Hf O Hf O O Hf O O Hf Hf O O Hf Hf O O Hf Hf O O O O Hf O O Hf O Hf O O Hf O O O O O O O Hf O O O O Hf Hf O O O O O Hf Hf O O O O O O O O Hf Hf Ba Ba O O Ba O Ba O", "tags": "10110101010010101001100110010000001010010001110011011111001011010101111012222222211112211112212111111122111221212121221211121121221112221212222211111111", "positions_angstrom": [[5.332, 9.745, 12.665], [0.029, 0.477, 6.188], [4.23, 1.207, 10.854], [1.337, 1.088, 9.845], [0.359, 4.674, 5.549], [9.155, 2.442, 11.054], [9.82, 3.483, 7.571], [8.345, 1.074, 11.535], [0.684, 6.24, 7.759], [6.686, 9.515, 11.753], [0.181, 1.954, 5.537], [3.672, 9.9, 7.84], [10.268, 7.577, 10.035], [10.15, 7.222, 5.56], [4.408, 3.939, 9.463], [7.643, 7.976, 5.638], [10.326, 6.187, 9.161], [6.54, 6.491, 7.436], [8.519, 3.264, 5.268], [4.872, 0.038, 9.935], [1.409, 8.706, 11.978], [5.299, 6.483, 8.448], [2.772, 0.63, 7.239], [1.941, 4.292, 12.398], [8.159, 9.993, 11.237], [7.267, 3.893, 7.49], [9.726, 9.904, 8.709], [1.982, 5.067, 11.017], [4.418, 3.445, 7.939], [9.18, 8.419, 6.064], [9.658, 9.838, 5.389], [4.358, 3.107, 6.369], [4.987, 6.878, 5.357], [2.139, 1.494, 8.467], [8.912, 5.523, 15.082], [1.559, 10.446, 6.397], [4.131, 8.649, 12.218], [0.732, 6.16, 6.129], [6.57, 6.749, 5.848], [5.28, 8.001, 9.065], [3.713, 6.039, 6.02], [9.44, 8.628, 7.684], [3.912, 6.239, 7.624], [4.816, 2.675, 10.456], [4.257, 9.246, 9.162], [2.746, 6.524, 11.385], [8.556, 4.02, 8.445], [9.779, 0.637, 7.633], [5.591, 9.542, 14.2], [8.425, 6.866, 14.442], [2.232, 6.563, 5.627], [0.194, 2.02, 10.513], [5.385, 5.268, 9.55], [9.296, 9.092, 11.96], [8.39, 3.118, 9.776], [10.42, 7.928, 11.672], [7.074, 5.351, 5.197], [8.817, 5.601, 8.768], [9.25, 3.286, 12.374], [9.993, 3.36, 5.96], [0.606, 5.177, 10.16], [2.595, 1.087, 10.919], [3.708, 4.437, 5.672], [0.595, 10.151, 9.568], [3.584, 1.677, 6.28], [-0.016, 6.669, 12.584], [7.146, 3.866, 5.866], [2.947, 4.35, 9.924], [2.941, 8.683, 9.885], [8.4, 9.89, 9.632], [2.802, 8.145, 11.379], [5.812, 2.971, 5.635], [0.386, 0.34, 18.792], [0.378, 6.711, 22.423], [7.381, 6.71, 22.416], [3.881, 0.092, 20.945], [5.63, 2.756, 22.046], [7.38, 0.094, 20.947], [5.63, 4.227, 20.653], [9.133, 6.755, 20.46], [9.13, 2.756, 22.052], [5.631, 0.362, 16.85], [3.895, 9.6, 17.168], [9.14, 3.215, 16.923], [0.392, 9.585, 17.23], [5.632, 6.754, 20.46], [9.131, 4.227, 20.662], [3.867, 4.374, 16.843], [2.11, 5.658, 16.795], [3.866, 5.643, 18.737], [7.393, 9.599, 17.203], [7.381, 5.341, 20.943], [7.376, 3.904, 22.473], [7.369, 8.153, 18.61], [0.381, 5.343, 20.948], [7.328, 4.289, 17.198], [3.862, 2.868, 18.388], [7.629, 4.47, 15.085], [0.401, 4.318, 17.132], [2.141, 1.782, 18.271], [9.158, 8.463, 16.853], [7.339, 2.83, 18.631], [2.127, 1.507, 20.463], [2.129, 9.48, 20.662], [9.141, 1.764, 18.343], [2.012, 3.138, 16.625], [0.425, 8.142, 18.623], [0.378, 0.094, 20.948], [5.632, 1.504, 20.463], [5.61, 6.987, 18.36], [2.127, 6.758, 20.465], [-0.099, 4.805, 15.021], [3.88, 5.342, 20.944], [7.409, 5.62, 18.808], [3.882, 6.708, 22.418], [7.399, 0.322, 18.789], [9.129, 9.478, 20.657], [3.881, 3.901, 22.471], [5.701, 3.093, 16.692], [5.631, 9.476, 20.656], [5.598, 1.757, 18.317], [3.871, 0.343, 18.778], [0.428, 2.862, 18.607], [0.38, 1.461, 22.423], [0.339, 5.617, 18.742], [9.124, 7.055, 18.37], [2.13, 2.756, 22.048], [5.644, 8.369, 16.766], [7.379, 9.152, 22.473], [0.377, 9.154, 22.474], [2.14, 0.362, 16.798], [4.098, 4.542, 14.902], [2.163, 6.984, 18.317], [2.129, 8.006, 22.05], [3.881, 9.151, 22.472], [0.38, 3.904, 22.476], [9.148, 0.41, 16.818], [7.38, 1.461, 22.422], [3.869, 8.176, 18.574], [3.88, 1.459, 22.417], [2.13, 4.228, 20.659], [9.13, 1.507, 20.466], [5.631, 8.004, 22.046], [9.129, 8.005, 22.046], [5.993, 6.916, 14.469], [0.692, 2.639, 13.672], [5.673, 5.655, 16.871], [9.008, 5.75, 16.793], [1.873, 6.329, 14.155], [2.133, 8.387, 16.692], [5.874, 2.789, 14.124], [4.774, 0.804, 12.353]]}, "run_times": ["melt and quench of 2 cells with the learned potential PET-MAD, 64 runs (152 atoms): 2,449 to 5,325 s each on 4 vCPUs (AMD EPYC, Intel Xeon).", "r²SCAN relaxation, 127 runs (152 atoms): 85 to 1,193 s each on 16 vCPUs (AMD EPYC, Intel Xeon).", "HSE06 single point, 4 runs (152 atoms): 328 to 542 s each on 16 vCPUs (AMD EPYC)."]}